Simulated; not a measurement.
{"subject": "Segregation of H to the coincidence interface of Ru(0001) with N-terminated wurtzite AlN(000-1)", "series": ["Guests at the coincidence interface of Ru(0001) with N-terminated wurtzite AlN(000-1), in which the guest changes", "H at the interfaces of Ru (hcp), in which the other material or the faces that meet changes"], "method": "Plane-wave PAW r²SCAN, at a cutoff of 510 eV, with no spin–orbit coupling, zero-point energy or entropy. The periodic cell has 156 sites and one guest for every 0.76 nm² of the interface, 9.4 Å from its images. Its size is fixed, and its second interface, whose atoms are held, is 15.0 Å away across the Ru. The learned potential PET-MAD proposed forms at the interface from 50 starts. r²SCAN relaxed 7 of those forms, mostly the likeliest to be lowest. The perfect crystal, in a cell of 96 sites, was searched likewise. The starts had the guest both on sites and in holes, and an atom that it replaces goes to the perfect crystal. A guest beside a vacancy wasn't tried, and a large one may lie lower there. Nor was it tried on the sites of the AlN or inside that, where it may lie lower. Relaxations ran to 0.015 eV/Å, looser than the program's default, on 6 k-points with a Gaussian smearing of 0.25 eV. Each energy is a single point on 31 k-points, at a smearing of 0.15 eV, with a search for lower electronic states, extrapolated to no smearing. In those the program solves a few k-points and interpolates to the rest, which isn't its default, and the search's trials take a coarser mesh. The other cells' meshes are about as dense. The other methods are such single points on r²SCAN's lowest structures, scaled to their own volume of Ru: PBEsol (480 eV, lengths × 0.9954) and RPBE (480 eV, lengths × 1.0116). Neighbours are an element's atoms up to 1.25 times as far as its nearest. A segregation energy is a form's energy less that of the guest's lowest form in the perfect crystal, so a negative one means that the interface binds it. Whether the guest would dissolve or precipitate isn't tested.", "known_errors": "In our tests on 6 cases at interfaces, twice the area moved the lowest segregation energy by 0.04 eV on average (8% of the mean size, and at most 0.11 eV), and the change in the work of separation by 0.07 eV on average (8% of the mean size, and at most 0.18 eV). Harder searches on other potentials found a form over 0.05 eV lower, in the bulk or at the interface, in none of 20 random cases, and on the faces in 4 of 20. None of those tests had a compound wire or SiO2. ", "lab_check": "Too few measurements could be compared to pass or fail our segregation energies at interfaces. Against the only one, a loosely measured enthalpy at Al's interface with Al₂O₃, r²SCAN bound the guest too weakly, by 57% of the measured size.", "clean_interface": {"method": "r²SCAN", "surface_cells_of_wire_and_partner": [4, 3], "angle_between_their_shortest_lattice_vectors_deg": 30.0, "wire_strain_percent": 0, "partner_principal_strains_percent": [0.5, 0.5], "wire_thickness_A": 15.0, "partner_thickness_A": 10.3, "wire_atoms_in_a_full_layer": 12, "wire_atoms_added_at_the_interface": 0, "wires_outer_layers": [{"atoms": 12, "spacing_from_the_partners_first_layer_A": 2.09}], "pairs_across_the_interface": {"Ru-Al": {"shortest_A": 2.83, "within_3.2_A": {"pairs_per_nm2": 11.8, "mean_A": 2.83}}, "Ru-N": {"shortest_A": 2.2, "within_2.6_A": {"pairs_per_nm2": 11.8, "mean_A": 2.2}}}, "work_of_separation_J_m2": 3.52, "work_of_parting_one_layer_within_the_wire_J_m2": 5.36, "found_by": "learned potentials' searches over translations and the number of the wire's atoms, with the lowest forms relaxed in r²SCAN. The orientation and termination were chosen, and the interface was kept sharp."}, "in_the_perfect_crystal": [{"form": "interstitial", "r²SCAN": {"nearest_site_of_the_clean_cell_A": 1.89, "guest_to_neighbours_A": {"Ru": [1.93, 1.93, 1.93, 1.93, 1.93, 1.93]}, "guest_Voronoi_volume_A3": 7.2, "largest_move_of_the_host_A": 0.04, "guest_Bader_charge_e": -0.23}}, {"form": "interstitial", "r²SCAN": {"nearest_site_of_the_clean_cell_A": 1.63, "guest_to_neighbours_A": {"Ru": [1.73, 1.73, 1.74, 1.74]}, "guest_Voronoi_volume_A3": 8.0, "largest_move_of_the_host_A": 0.1, "guest_Bader_charge_e": -0.28, "above_the_lowest_eV": 0.48}}], "at_the_interface": [{"form": "interstitial, 0.5 Å from the plane", "such_places_per_nm2": 3.95, "r²SCAN": {"nearest_site_of_the_clean_cell_A": 1.67, "guest_to_neighbours_A": {"Ru": [1.74, 1.74, 1.74], "N": [2.36, 2.37, 2.37]}, "guest_Voronoi_volume_A3": 8.5, "largest_move_of_the_host_A": 0.08, "guest_Bader_charge_e": -0.22, "segregation_energy_eV": -0.07}}, {"form": "interstitial, 0.5 Å from the plane", "such_places_per_nm2": 3.95, "r²SCAN": {"nearest_site_of_the_clean_cell_A": 1.67, "guest_to_neighbours_A": {"Ru": [1.74, 1.74, 1.74], "N": [2.35, 2.36, 2.36]}, "guest_Voronoi_volume_A3": 8.2, "largest_move_of_the_host_A": 0.08, "guest_Bader_charge_e": -0.2, "segregation_energy_eV": -0.03}}, {"form": "interstitial, 4.2 Å from the plane", "such_places_per_nm2": 11.84, "r²SCAN": {"nearest_site_of_the_clean_cell_A": 1.84, "guest_to_neighbours_A": {"Ru": [1.89, 1.91, 1.92, 1.94, 1.96, 1.96]}, "guest_Voronoi_volume_A3": 7.2, "largest_move_of_the_host_A": 0.05, "guest_Bader_charge_e": -0.24, "segregation_energy_eV": 0.05}}, {"form": "interstitial, 1.9 Å from the plane", "such_places_per_nm2": 3.95, "r²SCAN": {"nearest_site_of_the_clean_cell_A": 1.78, "guest_to_neighbours_A": {"Ru": [1.84, 1.84, 1.84, 2.01, 2.01, 2.01]}, "guest_Voronoi_volume_A3": 7.2, "largest_move_of_the_host_A": 0.06, "guest_Bader_charge_e": -0.19, "segregation_energy_eV": 0.12}}, {"form": "interstitial, 1.9 Å from the plane", "such_places_per_nm2": 11.84, "r²SCAN": {"nearest_site_of_the_clean_cell_A": 1.79, "guest_to_neighbours_A": {"Ru": [1.83, 1.84, 1.87, 1.9, 1.96, 2.13]}, "guest_Voronoi_volume_A3": 7.1, "largest_move_of_the_host_A": 0.08, "guest_Bader_charge_e": -0.2, "segregation_energy_eV": 0.18}}, {"form": "interstitial, 0.3 Å from the plane, towards the AlN", "such_places_per_nm2": 11.84, "r²SCAN": {"nearest_site_of_the_clean_cell_A": 0.9, "guest_to_neighbours_A": {"N": [1.07]}, "guest_Voronoi_volume_A3": 8.3, "largest_move_of_the_host_A": 0.23, "guest_Bader_charge_e": 0.24, "segregation_energy_eV": 0.25}}], "lowest_form": {"segregation_energy_eV": {"r²SCAN": -0.07, "PBEsol": 0.03, "RPBE": -0.02}, "agreement": "In r²SCAN the interface binds the guest. In PBEsol and RPBE the value is within 0.05 eV of zero. They span 0.10 eV, or 143% of the largest."}, "cohesion": {"method": "The cell is parted between its two materials by 13 Å of vacuum, with a dipole correction, and relaxed. The change in the work of separation is the guest's energy on the faces less that in its lowest form at the interface (Rice and Wang's measure), so a positive one strengthens it and a negative one embrittles it. This is ideal brittle parting, with no plasticity, and it matters only as far as the guest gathers there. r²SCAN relaxed 4 of the potential's forms on the faces. The two materials stay joined at the cell's second interface.", "lab_check": "This sort missed its lab check, of the sign of a guest's effect on adhesion. With the guest in the lowest form that counted on either face, r²SCAN (in some cases r²SCAN+rVV10) had the right sign in 12 of 13 cases where it lowers a measured adhesion, and in 6 of 11 where it raises one (3 of 11 before we found values on oxides' faces unsound, and stopped counting them). With the guest kept on the wire's face those were 9 of 13 and 9 of 11. Most of the measurements are loose, and a bare face can be far more reactive than a real one.", "doubts": ["Some of these results are doubtful; see the notes after them."], "with_the_guest_on_the_face_of_the_wire": {"form": "added, 1.1 Å beyond the outermost plane of the face of Ru", "r²SCAN": {"guest_to_neighbours_A": {"Ru": [1.9, 1.9, 1.9]}, "largest_move_of_the_host_A": 0.02, "guest_Bader_charge_e": -0.29, "change_in_work_function_eV": 0.02, "segregation_energy_eV": -0.95}, "change_in_work_of_separation_eV_per_guest": {"r²SCAN": -0.89, "PBEsol": -0.93, "RPBE": -0.86}, "at_this_coverage": {"r²SCAN": {"J_m2": -0.19, "percent_of_the_clean_work": -5.3}}, "agreement": "The methods agree on the sign. In r²SCAN, PBEsol and RPBE it lowers the work of this parting, which isn't the easiest. They span 0.07 eV, or 8% of the largest."}, "with_the_guest_on_the_face_of_the_other_material": {"form": "added, 1.1 Å beyond the outermost plane of the face of AlN", "r²SCAN": {"guest_to_neighbours_A": {"N": [1.02]}, "largest_move_of_the_host_A": 0.22, "guest_Bader_charge_e": 0.37, "change_in_work_function_eV": -0.25, "segregation_energy_eV": -2.75}, "change_in_work_of_separation_eV_per_guest": {"r²SCAN": -2.69, "PBEsol": -2.82, "RPBE": -2.72}, "at_this_coverage": {"r²SCAN": {"J_m2": -0.57, "percent_of_the_clean_work": -16.1}}, "agreement": "The methods agree on the sign. In r²SCAN, PBEsol and RPBE it lowers the work of separation of the interface. They span 0.13 eV, or 5% of the largest."}, "notes_on_the_results": {"doubts": ["In r²SCAN, PBEsol and RPBE, on the faces, the cell without the guest is magnetic, and the guest can change its moments."]}}, "structure": {"about": "The lowest form at the interface, relaxed in r²SCAN, in Å, from the guest outwards. The interface is normal to z.", "cell": [[8.113, 4.684, 0.0], [-8.113, 4.684, 0.0], [0.0, 0.0, 25.293]], "atoms": "H 0.00 0.00 0.00; Ru 0.17 -1.64 -0.56; Ru -1.50 0.68 -0.56; Ru 1.34 0.97 -0.56; N 0.93 1.55 1.52; N -1.81 0.03 1.52; N 0.88 -1.59 1.52; Al 1.81 -0.02 2.06; Al -0.89 1.57 2.06; Al -0.92 -1.56 2.05; Ru -1.33 -0.80 -2.64; Ru -0.03 1.55 -2.64; Ru 1.36 -0.75 -2.64; Ru -2.71 -1.57 -0.63; Ru 2.73 -1.56 -0.63; Ru -0.01 3.14 -0.63; N 3.61 0.01 1.49; N -1.82 3.12 1.49; N -1.80 -3.14 1.49; Ru -1.42 -3.78 -0.58; Ru -2.56 3.12 -0.59; Ru 3.99 0.66 -0.59; Ru 0.00 -3.13 -2.64; Ru -2.71 1.57 -2.64; Ru 2.72 1.57 -2.64; Al 1.80 3.13 2.06; Al 1.80 -3.13 2.06; Al -3.61 0.00 2.06; Ru -4.14 0.92 -0.58; N -0.90 1.57 3.96; N 1.81 -0.01 3.96; N -0.91 -1.56 3.96; Al 0.90 1.56 4.54; Al 0.90 -1.57 4.54; Al -1.80 0.00 4.54; Ru -4.05 -0.75 -2.65; Ru 2.67 -3.13 -2.65; Ru 1.38 3.88 -2.65; Ru 4.08 -0.80 -2.65; N -4.50 1.55 1.50; N -4.52 -1.57 1.50; Ru -1.36 0.78 -4.77; Ru 0.01 -1.56 -4.77; Ru 1.35 0.79 -4.77; Al 4.50 -1.56 2.05; Al 4.51 1.56 2.05; N 1.80 3.12 3.96; N 1.81 -3.12 3.96; N -3.61 -0.01 3.96; Ru -5.25 -1.56 -0.58; Ru -2.70 -1.56 -4.76; Ru 2.70 -1.56 -4.76; Ru 0.00 3.12 -4.76; Al -1.81 3.12 4.54; Al 3.61 0.00 4.54; Al -1.80 -3.13 4.54; N 4.50 -1.56 3.95; N 4.51 1.56 3.95; Ru 5.38 1.55 -2.65; Ru -1.35 -3.89 -4.77; Ru -2.70 3.12 -4.77; Ru 4.05 0.78 -4.77; Ru -4.06 0.79 -4.77; Al -4.51 1.56 4.54; Al -4.51 -1.56 4.54; N 0.90 1.56 6.44; N 0.90 -1.56 6.44; N -1.80 0.00 6.44; Ru -6.84 0.64 -0.58; Ru -1.35 -0.78 -6.91; Ru 0.00 1.56 -6.91; Ru 1.35 -0.78 -6.91; Al -0.90 1.56 7.02; Al 1.80 0.00 7.02; Al -0.90 -1.56 7.02; Ru 6.77 -0.75 -2.65; N -7.21 0.01 1.49; Ru -5.40 -1.56 -4.77; N -1.80 3.12 6.44; N 3.61 0.00 6.44; N -1.80 -3.12 6.44; Al 7.21 0.00 2.05; Ru -2.70 1.56 -6.92; Ru 0.00 -3.12 -6.92; Ru 2.71 1.56 -6.92; Al 1.81 3.12 7.02; Al -3.61 0.00 7.02; Al 1.80 -3.13 7.02; N -4.51 -1.56 6.44; N -4.51 1.56 6.44; Ru -2.70 -3.12 -6.91; Ru -4.06 -0.78 -6.91; Ru 2.71 -3.12 -6.91; Ru 4.06 -0.78 -6.91; Ru -1.35 3.90 -6.91; N 7.21 -0.01 3.95; Ru -6.77 0.78 -4.77; Al 4.51 1.56 7.02; Al 4.51 -1.56 7.02; Al -7.21 0.00 4.54; N -0.90 1.55 8.92; N 1.80 0.01 8.92; N -0.89 -1.56 8.92; Ru -1.34 0.79 -9.05; Ru -0.01 -1.56 -9.06; Ru 1.36 0.77 -9.06; Ru -2.70 -1.56 -9.05; Ru 2.71 -1.56 -9.05; Ru 0.00 3.12 -9.05; N -3.61 0.01 8.92; N 1.81 3.12 8.92; N 1.80 -3.13 8.92; N -7.21 0.00 6.44; Ru -6.76 -0.78 -6.91; Al 0.89 1.58 9.55; Al -1.81 -0.02 9.55; Al 0.92 -1.56 9.55; Ru 1.36 -3.90 -9.06; Ru -4.05 0.77 -9.06; Ru 2.70 3.12 -9.06; Ru 4.06 0.79 -9.06; Al 7.21 0.00 7.02; N 4.50 1.55 8.92; N 4.51 -1.56 8.92; Al -1.78 3.12 9.55; Al -1.81 -3.11 9.55; Al 3.60 -0.02 9.55; Ru 5.40 -1.56 -9.06; Al -4.49 -1.56 9.55; Al -4.52 1.58 9.55; Ru 1.35 -0.80 -11.17; Ru -1.37 -0.76 -11.17; Ru 0.02 1.57 -11.17; Ru 6.76 0.77 -9.06; N 7.21 0.01 8.92; Ru -2.70 1.56 -11.17; Ru 0.00 -3.12 -11.17; Ru 2.71 1.56 -11.17; Ru -1.36 3.88 -11.17; Ru 4.04 -0.76 -11.17; Ru -2.68 -3.12 -11.17; Ru -4.06 -0.80 -11.17; Al -7.22 -0.02 9.55; Ru 1.36 0.78 12.04; Ru -1.36 0.79 12.04; Ru -0.01 -1.57 12.04; Ru -2.70 -1.56 12.02; Ru 0.00 3.12 12.02; Ru 2.70 -1.56 12.02; Ru -5.39 1.57 -11.17; Ru -4.05 0.78 12.04; Ru 2.70 3.11 12.04; Ru 1.35 -3.89 12.04; Ru -2.71 3.11 12.04; Ru 4.05 0.79 12.04; Ru -1.34 -3.91 12.04; Ru -6.77 -0.76 -11.17"}, "run_times": ["relaxations with the learned potential PET-MAD, which propose the guest's sites, 4 runs (96 to 156 atoms): 67 to 257 s each on 16 vCPUs (AMD EPYC).", "r²SCAN relaxation, 13 runs (96 to 157 atoms): 80 to 476 s each on 8 vCPUs (AMD EPYC, Intel Xeon).", "r²SCAN single point, with a search for lower electronic states, in the DFT code, 3 runs (96 to 97 atoms): 664 to 956 s each on 8 vCPUs (AMD EPYC).", "PBEsol stresses of the perfect crystal, for its lattice, in the DFT code (2 atoms): 13 s on 16 vCPUs (AMD EPYC).", "PBEsol single point, with a search for lower electronic states, in the DFT code, 2 runs (96 to 97 atoms): 562 to 578 s each on 8 vCPUs (AMD EPYC).", "RPBE stresses of the perfect crystal, for its lattice, in the DFT code (2 atoms): 13 s on 16 vCPUs (AMD EPYC).", "RPBE single point, with a search for lower electronic states, in the DFT code, 2 runs (96 to 97 atoms): 537 to 588 s each on 8 vCPUs (AMD EPYC, Intel Xeon).", "r²SCAN single point, with a search for lower electronic states, in the DFT code, 7 runs (156 to 157 atoms): 851 to 1,847 s each on 16 vCPUs (AMD EPYC, AMD EPYC 9755, Intel Xeon).", "PBEsol single point, with a search for lower electronic states, in the DFT code, 2 runs (156 to 157 atoms): 506 to 815 s each on 16 vCPUs (AMD EPYC, Intel Xeon).", "RPBE single point, with a search for lower electronic states, in the DFT code, 2 runs (156 to 157 atoms): 441 to 645 s each on 16 vCPUs (AMD EPYC, Intel Xeon).", "r²SCAN relaxation, 6 runs (156 to 157 atoms): 1,175 to 2,494 s each on 16 vCPUs (AMD EPYC, Intel Xeon).", "r²SCAN single point, with a search for lower electronic states, in the DFT code (156 atoms): 125 s on one H200.", "r²SCAN single point, with a search for lower electronic states, in the DFT code, 2 runs (157 atoms): 1,007 to 2,033 s each on 32 vCPUs (Intel Xeon).", "PBEsol single point, with a search for lower electronic states, in the DFT code, 2 runs (157 atoms): 892 to 1,472 s each on 32 vCPUs (AMD EPYC, Intel Xeon).", "PBEsol single point, with a search for lower electronic states, in the DFT code (156 atoms): 87 s on one H200.", "RPBE single point, with a search for lower electronic states, in the DFT code, 2 runs (157 atoms): 719 to 1,005 s each on 32 vCPUs (AMD EPYC, Intel Xeon).", "RPBE single point, with a search for lower electronic states, in the DFT code (156 atoms): 95 s on one H200."]}